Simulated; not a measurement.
{"formula": "SrCdGe", "space_group": "Pnma", "property": "electron–phonon coupling and superconductivity", "method": {"name": "An attempt at harmonic phonons and their coupling to the electrons by linear response in r²SCAN, without spin–orbit coupling, and then at the isotropic Eliashberg equations, with an assumed μ* of 0.13, the conventional value (arXiv:cond-mat/9604124), which we take at the phonons' root mean square energy", "program": "dft"}, "notes": ["The DFT code relaxed the crystal again in r²SCAN, where its volume is the same. Linear response gave its harmonic phonons and their coupling to the electrons, on a mesh that stands for a supercell 12 Å wide. The electrons' smearing of 0.4 eV, with which the phonons were calculated, can hide a weak charge-density wave. For the sums over the Fermi surface, the phonons and their coupling were interpolated onto a much denser mesh."], "caution": "Some of these results are doubtful; see the notes after them.", "values": {"electron_phonon_coupling_lambda": null, "superconducting_temperature_K": null}, "structure": {"cell": {"a": 7.851, "b": 4.645, "c": 8.429}, "sites": [["Sr", "4c", 0.0114, 0.25, 0.1918], ["Cd", "4c", 0.1582, 0.25, 0.5711], ["Ge", "4c", 0.2801, 0.25, 0.8948]], "relaxed_in": "r²SCAN", "starting_structure": "a calculated one from the Materials Project"}, "ground_state": {"method": "r²SCAN", "program": "dft", "energy_above_hull_meV_per_atom": 0, "magnetic_order": "none"}, "notes_on_the_results": {"notes": ["No value is given. It is a semimetal or a poor metal, with a plasma energy of 1.0 eV in r²SCAN, whose few carriers depend too much on the functional and the mesh.", "The run's numbers follow all the same. They may be far off.", "Coupling: λ = 0.15, with 0.10 states per eV per atom at r²SCAN's Fermi level. The phonons that couple have a logarithmic mean of 11.6 meV and a root mean square of 13.8 meV, so λ⟨ω²⟩ = 28 meV². That product goes inversely as the mass of the atoms that move, so it weighs light atoms most, and compares the strength of scattering only between crystals of like masses. The highest phonon is 21.8 meV.", "Phonons under 13.2 meV give half of λ. By wavevector, the 8% of the zone that couples most strongly gives half. The three lowest of the 36 branches give 12%. By the atoms that move, Sr gives 0.05, Cd gives 0.05 and Ge gives 0.05.", "Transition: the isotropic Eliashberg equations give none down to 0.1 K with an assumed repulsion of μ* = 0.13, or even 0.10.", "The coupling makes the electrons 1 + λ = 1.15 times as heavy, and with that their heat capacity over the temperature is γ = 0.77 mJ/(mol K²) per formula unit. The bands alone give a plasma energy of E = 1.0 eV and a Fermi speed of v = 0.34 × 10⁶ m/s, in the mean over directions. With no isotropic transition, no gap, penetration depth or coherence length is given.", "With an eighth of the points on the mesh for the Fermi surface, λ comes out 3% lower. The full mesh's density of states is within 3% of the converged one. The phonons' own mesh wasn't refined. At q = (0, 0, 0.5), q = (0, 0.5, 0.5), q = (0.5, 0, 0), q = (0.5, 0, 0.5), q = (0.5, 0.5, 0) and q = (0.5, 0.5, 0.5) in the reciprocal axes of the cell that is given, where a distortion would double the primitive cell, the phonons are merely interpolated, so an instability there could be missed."], "on_the_method": {"known_error": "In our tests on 39 superconductors it gave 0.3 to 5.5 times the measured transition temperature, and typically 1.3 times, on 20 its λ was typically 1.5 times the value inferred from experiment, and a few metals that hardly superconduct, or don't, got transitions of up to 12 K. Those runs had passed the checks that this one failed."}}, "run_times": {"this_property": ["r²SCAN single point, 2 runs (12 atoms): 5 s (45 k-points) and 16 s (300 k-points) on 4 vCPUs.", "r²SCAN relaxation (12 atoms, 128 k-points, 2 steps): 18 s on 4 vCPUs (Intel Xeon 6975P-C).", "r²SCAN DFPT electron–phonon coupling with its ground state, Boltzmann resistivity and Eliashberg equations (12 atoms, 108 k-points, 4-point q-mesh, 2,048-point fine k- and q-mesh): 2.5 h on 60 vCPUs (Intel Xeon).", "Together these used 151 vCPU-hours."]}}